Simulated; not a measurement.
{"fragment": "Rh(CH2CHCH2)(CO)2", "formula": "RhC5H5O2", "covered_by": "CH2CHCH2*, 6 in the cell, or 3.8 a nm²", "face": "MnP-type RhSi(011)", "about": "Part of a network of reactions for the thermal atomic layer deposition of RhSi on itself. The slab was cut from the crystal at rev-vdW-DF2's lattice (a = 5.570, b = 3.107, c = 6.393 Å), and is 7.0 Å thick, with its lowest 50% of atoms held and Si outermost. In rev-vdW-DF2 it had the lowest surface energy of 38 endings of 9 low-index faces that aren't polar, each in its smallest cell, at chemical potentials midway between those of the film's equilibria with its two neighbouring solids. In rev-vdW-DF2's tests of this slab with Cl, CO and an adatom, a finer k-mesh than the energies' moved an energy of adsorption by up to 0.02 eV (1.2%), and more held layers by 0.05 eV (3.8%), where the percentages are of those energies' mean size. The film is taken to be this form of the crystal, though it may grow in another, or be amorphous.", "method": "Plane-wave PAW DFT in our DFT code. rev-vdW-DF2 made the structures and vibrations, from starts that learned potentials proposed, and r²SCAN+rVV10, optB88-vdW and RPBE are single points on those structures. optB88-vdW is close kin to rev-vdW-DF2, so their agreement shows little. RPBE has no dispersion, so it binds large fragments too weakly, to the slab and to each other. A star marks what is adsorbed. Energies are electronic, with no zero-point energy unless they say so. PET-MAD ran with D3 dispersion. The slab is Rh48Si48, with its lowest 48 atoms held, in a cell of 1.58 nm² by 27.5 Å, with a dipole correction. Its k-mesh is 2×2 shifted for structures and 2×2 shifted for energies, which are extrapolated from a Gaussian smearing of 0.2 eV. Each energy had a search for lower electronic states. rev-vdW-DF2's also tested for a magnet, and the other methods have spin only where it found one. In a bond or a structure the slab's atoms are marked (s) and the layer's (l), and z is from the slab's highest atom under the layer alone. Atoms count as bonded within 1.22 times the sum of their covalent radii plus 0.1 Å, and hollows of different stacking aren't told apart. Wavenumbers are with the slab held still, so by the reduced mass the stretch of a bond to one of its atoms is too low, by up to about half where that atom is much the lighter. The layer is held still too, so the stretch of a heavy atom's bond to one of its light atoms can be several times too low. The layer's copies are spectators, and whatever the equation names is added to them. Every structure has that same count, which stay whole on the slab but are arranged anew, and its energy is taken against the layer alone, as its own search arranged it, which needn't be the lowest way. What is added can squeeze the spectators into the rest of a small cell, which can cost more than on a wide face at this coverage. Only a metal atom that is added, bare or in a complex, may bond to spectators, and not if one of its ligands is their like. Any other bond to one counts as another species, and so as another step. Whether such a layer would form, or last at a process's temperature, isn't tested here.", "the_layer_alone_in_rev-vdW-DF2": {"copies_by_their_bonds": {"C to 1 Rh (×2); C to 1 Si": 3, "C to 1 Si": 2, "C to 1 Rh; C to 1 Si (×2)": 1}}, "known_errors": ["Against 9 binding energies of H, O and small molecules on Ru, Rh and Ir, derived from measurements, the mean absolute error was 0.33 eV (29% of the mean size) in rev-vdW-DF2, 0.49 (43%) in r²SCAN+rVV10, 0.33 (29%) in optB88-vdW and 0.29 (25%) in RPBE. In rev-vdW-DF2, all of them were too strong. RPBE's error is mostly that of NH₃ and two alkanes, which it binds too weakly or not at all. In rev-vdW-DF2, 7 differences between them of over 0.2 eV (0.61 on average) were 25% off, and 100% had the right sign. So rev-vdW-DF2 missed our pass mark (0.2 eV and 25%, with differences under 50% off and 85% right in sign). Trends between faces are barely tested. No measured case had a halogen, a precursor or a large ligand, or was on Mo or a compound.", "In all 26 whole reactions that were checked against tabulated enthalpies (of metal halides, carbonyls and RuO₄), all four methods put the way from the gaseous precursor to the film too far uphill, by a mean 1.6 to 1.9 eV a molecule (47% to 57% of the mean size). Their spread doesn't show this error, and how it's shared among the steps is unknown.", "That check is of clean faces. Among spectators only two values were checked, water's binding among O on Ru and CO's barrier to burning among O on Rh (with 0.44 of a layer, against the measured 0.5), and the mean absolute error was 0.18 eV (20% of the mean size) in rev-vdW-DF2, 0.33 (37%) in r²SCAN+rVV10, 0.18 (21%) in optB88-vdW and 0.27 (30%) in RPBE. These are too few for a pass.", "A lower arrangement may exist. A fragment that is no step's reactant has seldom had such a start.", "Of 161 random states and tops on covered faces, a search twice as long from another seed found one lower by over 0.1 eV for 29 (18%), by 1.12 eV at most, and only a higher one for 25. It found one for 1 of the 2 that had none.", "In 14 random cases with no spin in the narrower cells, VASP's r²SCAN+rVV10 gave the saddles' heights over their two ends within 0.008 eV of this program's on average (1.0% of their mean size), and 0.04 eV at worst."], "search": "The learned potential PET-MAD relaxed 56 starts, and then 64 changes to the lowest. The starts brought the free molecule down onto the layer or into a hole in it, or took its poses from the clean face, so a lower form may lie behind a barrier. Some were set aside, as it broke up (3 starts). Another learned potential relaxed the lowest again. DFT relaxed 7 of the proposed structures. The given state is from one that was taken from the path of a step.", "reaction": "Rh(CH2CHCH2)(CO)2(g) → Rh(CH2CHCH2)(CO)2*", "its_energy_eV": {"covered": {"rev-vdW-DF2": -1.72, "r²SCAN+rVV10": -2.13, "optB88-vdW": -1.63, "RPBE": 1.12, "range": "3.25 eV, 197% of their mean size (0.50 eV without RPBE)", "signs": "differ, but only by RPBE's"}, "clean": {"rev-vdW-DF2": -2.82, "r²SCAN+rVV10": -3.15, "optB88-vdW": -2.73, "RPBE": -1.04}}, "rise_from_the_clean_face_eV": {"rev-vdW-DF2": 1.11, "r²SCAN+rVV10": 1.02, "optB88-vdW": 1.11, "RPBE": 2.16, "range": "1.14 eV, 84% of their mean size (0.09 eV without RPBE)", "signs": "agree"}, "in_rev-vdW-DF2": {"bonded": "Rh to 4 Rh and 2 Si; C to 1 Si; C to 1 Rh (×2)", "bonded_on_the_clean_face": "Rh to 4 Rh and 2 Si; C to 1 Si; C to 1 Rh (×2)", "bonds_to_the_slab_Å": {"Rh1–Si(s)": [2.44, 2.48], "Rh1–Rh(s)": [2.73, 2.8, 2.88, 2.91], "C2–Si(s)": [1.94], "C10–Rh(s)": [2.1], "C12–Rh(s)": [2.02]}, "own_bonds_Å": {"Rh1–C5": 2.31, "C2–C5": 1.5, "Rh1–C7": 2.31, "C5–C7": 1.38, "Rh1–C10": 1.97, "C10–O11": 1.19, "Rh1–C12": 2.02, "C12–O13": 1.19}, "bader_charge_e": -1.32, "bader_charges_e": {"Rh1": 0.01, "C2": -0.6, "C5": -0.08, "C7": -0.07, "C10": 0.76, "O11": -1.14, "C12": 0.77, "O13": -1.13}, "work_function_eV": {"the_layer_alone": 4.11, "with_it": 4.28}, "to_the_nearest_spectators_Å": ["H4–H(l) 1.99", "O11–H(l) 2.12", "C2–H(l) 2.16"], "structure_Å": "Rh1 0.00 0.00 0.83; C2 1.95 -1.78 2.23; H3 2.91 -2.02 2.71; H4 1.25 -2.59 2.47; C5 1.35 -0.47 2.64; H6 1.99 0.41 2.71; C7 0.06 -0.36 3.11; H8 -0.53 -1.26 3.33; H9 -0.31 0.57 3.53; C10 0.35 1.91 1.17; O11 0.80 2.54 2.07; C12 -1.95 -0.26 1.29; O13 -2.58 -0.26 2.30; Si(s) -0.03 -0.03 -1.65; Rh(s) -2.34 -0.26 -0.69; Rh(s) 2.02 1.12 -0.94; Rh(s) -0.65 2.20 -0.66; Rh(s) -0.31 -2.34 -0.81; Si(s) 1.87 -1.48 0.31; H(l) 1.30 -4.58 2.35; H(l) 1.69 4.37 1.48; H(l) 3.58 -0.38 2.08"}, "run_times": ["a search for a fragment's layers with the learned potential PET-MAD (208 atoms): 9,397 s on 16 vCPUs (AMD EPYC).", "anneals by molecular dynamics, and relaxations with a learned potential, and not DFT (144 atoms): 62 s on one shared H100.", "relaxations with a learned potential, and not DFT, 2 runs (144 to 157 atoms): 2 to 6 s each on one shared H100.", "rev-vdW-DF2 relaxation of a slab in our DFT code, 12 runs (144 to 157 atoms): 214 to 1,486 s each on 16 vCPUs (AMD EPYC, Intel Xeon).", "rev-vdW-DF2 single point on a slab in our DFT code, with a search for lower electronic states, 7 runs (144 to 157 atoms): 41 to 746 s each on 16 vCPUs (AMD EPYC, Intel Xeon).", "a search for a fragment's poses with the learned potential PET-MAD (109 atoms): 1,769 s on 16 vCPUs (AMD EPYC).", "a search for a fragment's poses among spectators with the learned potential PET-MAD (157 atoms): 2,795 s on 16 vCPUs (AMD EPYC).", "r²SCAN+rVV10 single point on a slab in our DFT code, with a search for lower electronic states, 4 runs (144 to 157 atoms): 181 to 430 s each on 16 vCPUs (AMD EPYC, Intel Xeon).", "optB88-vdW single point on a slab in our DFT code, with a search for lower electronic states, 4 runs (144 to 157 atoms): 47 to 166 s each on 16 vCPUs (AMD EPYC, Intel Xeon).", "RPBE single point on a slab in our DFT code, with a search for lower electronic states, 4 runs (144 to 157 atoms): 51 to 196 s each on 16 vCPUs (AMD EPYC, Intel Xeon).", "rev-vdW-DF2 force constants of an adsorbate by finite differences in our DFT code, 3 runs (157 atoms): 648 to 1,154 s each on 16 vCPUs (AMD EPYC, Intel Xeon).", "rev-vdW-DF2 relaxation with a molecule's height held in our DFT code, with the learned potential PET-MAD choosing the steps, 2 runs (157 atoms): 578 to 872 s each on 16 vCPUs (AMD EPYC, Intel Xeon)."]}